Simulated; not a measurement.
{"formula": "HfCoBi", "space_group": "F-43m", "property": "spin–orbit splittings at the band edges", "method": {"name": "r²SCAN with spin–orbit coupling", "program": "dft", "known_error": "In our tests on 11 semiconductors with no atom heavier than tellurium, r²SCAN's split-off energies were typically 5% under the measured ones (in Carrier and Wei, arXiv:cond-mat/0403409), while its gaps are usually too narrow, and its spin splittings have had only one test against measurement (Sakano et al., arXiv:1205.3005)."}, "notes": ["The bands, and so the gap, were made self-consistent with spin–orbit coupling, with no atom moved.", "Coordinates of k are in the reciprocal axes of the conventional cell."], "caution": "The crystal's structure or ground state is in some doubt; see the notes after the results.", "values": {"r²SCAN_gap_without_the_coupling_eV": 1.13, "r²SCAN_gap_with_the_coupling_eV": 1.11, "valence_top_at": "near k = (0.01, 0.01, 0.01)", "conduction_bottom_at": "near k = (0.97, 0.03, 0.03)", "valence_split_off_energy_eV": 0.076, "valence_spin_splitting_meV": 7, "conduction_spin_splitting_meV": 20, "conduction_spin_splitting_coefficient_α_eV_Å": 0.25}, "structure": {"cell": {"a": 6.151}, "sites": [["Hf", "4a", 0, 0, 0], ["Co", "4c", 0.25, 0.25, 0.25], ["Bi", "4b", 0.5, 0.5, 0.5]], "relaxed_in": "r²SCAN", "starting_structure": "a calculated one, made by putting other elements into a structure from the Materials Project or the Crystallography Open Database and relaxing it with the learned potential PET-OMat"}, "ground_state": {"method": "r²SCAN", "program": "dft", "energy_above_hull_meV_per_atom": 0, "magnetic_order": "none"}, "notes_on_the_results": {"notes": ["Without the coupling, the valence edge at Γ is a threefold level. With it, the edge there is fourfold, counting spins, and a twofold level lies 76 meV lower, which is the split-off energy.", "Without the coupling, the conduction edge isn't a threefold level that lies clear of the other bands, so it gets no split-off energy.", "Spins at the valence edge: the band's two branches lie 7.2 meV apart. The edge lies 0.025 Å⁻¹ from Γ, where time reversal makes them meet, and 2.0 meV higher than the band there. At Γ the level is fourfold, or nearly, so no one linear coefficient describes it. In the directions that were tried, a step of 0.004 Å⁻¹ parts the two levels nearest the gap as an α of up to 0.07 eV Å would, which doesn't count.", "Spins at the conduction edge: the band's two branches lie 20 meV apart. The edge lies 0.049 Å⁻¹ from X, where time reversal makes them meet, and 3.0 meV lower than the band there. Near X they part by 2αk, with a linear coefficient α of 0.25 eV Å across [1 0 0] and next to nothing along it. The spins turn the opposite way to k as k goes round the point, in Dresselhaus's pattern. Their component along any one axis makes up at most 50% of their squared length, with each direction of k weighted by its splitting squared. The points that are equivalent to it, or nearly, have other axes, and over them all the share is 33%. Rashba's pattern makes up 0% of the spins' squared length, with the same weights.", "The remaining notes are on the crystal's structure and ground state.", "Spin–orbit coupling narrows the gap in r²SCAN little, if at all. In our tests on such compounds of Pb, Bi or Po, that gap was typically 20 to 30% narrower than HSE06's, which may itself be too wide."]}, "run_times": {"this_property": ["r²SCAN+SOC single point with band energies (3 atoms, 6×6×6 k-mesh, with a search for the band edges over many further k-points): 12 s on 4 vCPUs (AMD EPYC)."]}}